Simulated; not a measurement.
{"formula": "Li4ZnMnO6", "space_group": "C2", "property": "Bader charges", "method": {"name": "r²SCAN+U (U = 1.7 eV on Mn), with Bader's analysis of the density", "program": "our DFT code", "known_error": "In our tests on over 100 crystals, our DFT code's and VASP's mean charges of an element differed by 0.01 e in the median, and by about 0.3 e at most, in perchlorates, where our DFT code's match a calculation with all the electrons."}, "notes": ["Sites are numbered by element in the order of the structure's list, and are given only where an element's atoms differ by 0.05 e or more.", "A Bader charge is not an oxidation state: in a salt it's usually smaller, and in an alloy it also counts how the atoms share the space.", "Our own script averages the atoms' charges, and gives any maximum of the density on a bond between two like atoms of a non-metal or metalloid to those atoms.", "The remaining notes are on the crystal's structure and ground state.", "In our tests on oxides, the gap in r²SCAN with a U missed measured ones by 0.5 eV on average, and was about as often too wide as too narrow.", "r²SCAN+U can choose the wrong magnetic order, or give one to a crystal that really has none."], "values": {"mean_charges_e": {"Li": 0.9, "Zn": 1.5, "Mn": 1.99, "O": -1.18}, "charges_of_unlike_sites_e": {"O1": -1.22, "O2": -1.15, "O3": -1.18}, "mean_basin_volumes_Å3": {"Li": 2.9, "Zn": 7.4, "Mn": 6.5, "O": 12.8}}, "structure": {"cell": {"a": 5.002, "b": 8.63, "c": 5.036, "beta": 109.91}, "sites": [["Li", "2a", 0, 0, 0], ["Li", "2a", 0, 0.3241, 0], ["Li", "2a", 0, 0.671, 0], ["Li", "2b", 0, 0.1636, 0.5], ["Zn", "2b", 0, 0.8292, 0.5], ["Mn", "2b", 0, 0.497, 0.5], ["O", "4c", 0.222, 0.6562, 0.735], ["O", "4c", 0.234, 0.4887, 0.2733], ["O", "4c", 0.2448, 0.3447, 0.729]], "relaxed_in": "r²SCAN+U (U = 1.7 eV on Mn)", "starting_structure": "a calculated one from the Open Quantum Materials Database"}, "ground_state": {"method": "r²SCAN+U", "program": "our DFT code", "energy_above_hull_meV_per_atom": 96, "magnetic_order": "antiferromagnetic"}, "run_times": {"this_property": ["Our DFT code, r²SCAN+U single point with Bader charges (24 atoms, 500 k-points, spin-polarised): 68 s on 16 vCPUs (AMD EPYC)."]}}